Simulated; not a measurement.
{"material": "Fm-3m Th(100) on P6₃/m Nb₃Te₄(10-10)", "family": "joints between two conductors", "design": {"substrate": "Nb3Te4", "film": "Th", "fit": 1}, "method": "One abrupt interface between two stoichiometric slabs in vacuum, at 0 K, with the film strained to the substrate. Indices are on the axes of each space group's standard setting. Each crystal was relaxed beforehand in r²SCAN+rVV10 in VASP. The learned potential PET-MAD ranked its faces and endings, and with D3 chose the arrangement, and but for magnetic metals and some other magnets set the film's thinning and inner displacements and each slab's far face, which DFT holds as they are. r²SCAN+rVV10 in our DFT code (PAW, 480 eV, dipole correction) relaxed up to 6 Å on each side of the interface, and the same atoms of each slab alone, for up to three pairs of endings. The values are those of the pair with the highest work of separation less the cost of its two cuts, which is the potential's less what the bare slabs gain in DFT.", "check_against_measurements": {"summary": "The works were compared with published values for 30 pairs. The 6 pairs of solid elements, whose values rest on estimated surface energies, were 0.27 J/m² off (root mean square), but the 24 of a metal on a carbide, nitride or boride, mostly measured as liquid drops and then raised by 28% (the median by which the solid metals' calculated surface energies exceed their liquids' measured surface tensions), were 1.3 J/m² too high on average, and their differences hardly beat predicting none (1.15 against 1.26 J/m²). The work functions of 41 faces, nearly all of elements, were 0.31 eV off, and 0.11 eV too low on average. Works between other compounds, and the distance, are unchecked. About a fifth of the library was added after this comparison: most of its magnets, ordered alloys and semimetals, every crystal of over 24 atoms, and those with Pr, Nd or a noble gas.", "properties": {"work of separation": {"bar": "missed, with an error in a change of 1.18 J/m², against a bar of 0.45 and 1.44 for predicting no change", "least_change_taken_as_resolved": "1.45 J/m²"}, "contact potential": {"bar": "missed, with an error in a change of 0.41 eV, against a bar of 0.30 and 0.82 for predicting no change", "least_change_taken_as_resolved": "0.45 eV"}}}, "warnings": ["Nothing tests how far the two crystals would react in time, or whether this interface could be grown. Other faces, endings or oxygen contents can give very different values."], "substrate": {"formula": "Nb3Te4", "space_group": "P6_3/m", "lattice_lengths_A": [10.752, 10.752, 3.648], "face": "(10-10)", "cells_in_the_ending": 1, "outer_planes_before_relaxing": "Nb, Te at 0.3 Å, Te at 1.5 Å, Nb at 1.9 Å", "on_the_relaxed_bare_face": "each element's outermost atom lies at a depth of 0.0 Å for Nb and 0.0 Å for Te", "bare_work_function_eV": 3.71}, "film": {"formula": "Th", "space_group": "Fm-3m", "lattice_lengths_A": [5.022, 5.022, 5.022], "face": "(100)", "cells_in_the_ending": 1, "outer_planes_before_relaxing": "Th, Th at 2.5 Å", "note": "The lattice lengths are the unstrained crystal's, and the bare levels the strained film's.", "bare_work_function_eV": 3.34}, "fit": "3 cells of Th(100) on 1 of Nb₃Te₄(10-10), with [011] along [0001], in 39.2 Å² and 43 atoms; the film is strained by +2.7% and +0.9% in the plane and −1.5% along its normal", "values": {"work_of_separation_J_per_m2": 2.08, "shortest_distance_across_A": 3.21, "contact_potential_eV": -0.37}, "standard_errors": {}, "definitions": {"work_of_separation_J_per_m2": "The energy to part the interface into two relaxed slabs, with the film still strained.", "shortest_distance_across_A": "The shortest distance between an atom of the substrate and one of the film.", "contact_potential_eV": "The film's work function less the substrate's, on the bare faces that join."}, "search": ["the learned potential PET-MAD, with D3's dispersion, relaxed 32 placings of 2 pairs of endings, and has a work of separation of 2.02 J/m² for this one", "Nb₃Te₄ ends, before relaxing and in one cell of its face, in Nb, Te at 0.3 Å, Te at 1.5 Å, Nb at 1.9 Å"], "other_endings": ["in the same DFT with Nb₃Te₄ ending in Te, Te₂ at 0.6 Å, Nb at 1.1 Å, Nb₂ at 2.1 Å, which ranks 0.30 J/m² behind: contact potential −1.41 eV and work of separation 1.78 J/m², with a bare work function of 4.75 eV for Nb₃Te₄ and Th–Te nearest across (its joined cell's furthest atom, of Nb, moved 0.21 Å)"], "bonding": "shortest distance across 3.21 Å (Th–Nb, the film's atom first); contacts within 1.17 times their covalent radii and 0.7 Å of both atoms' shortest: Th–Nb 10.2 per nm² at 3.21–3.28 Å, Th–Te 12.7 per nm² at 3.25–3.57 Å", "structure": {"cell_A": [[3.648, 0.0, 0.0], [0.0, 10.752, 0.0], [0.0, 0.0, 40.96]], "symbols": "Te Te Te Nb Nb Nb Nb Te Te Te Nb Te Te Nb Te Te Te Nb Nb Nb Nb Te Te Te Nb Te Te Nb Th Th Th Th Th Th Th Th Th Th Th Th Th Th Th", "substrate_atoms": 28, "positions_from_the_learned_potential_A": [[2.74, 1.99, 6.56], [0.91, 5.29, 6.88], [0.91, 9.3, 7.06], [2.74, 7.31, 7.8], [0.91, 1.36, 8.53], [2.74, 3.82, 8.64], [0.91, 8.43, 9.76], [2.73, 6.37, 10.36], [2.74, 10.64, 10.2], [0.91, 3.15, 10.64], [0.91, 0.67, 12.34], [0.91, 8.65, 12.68], [2.74, 2.1, 13.89], [2.74, 10.09, 14.23], [2.74, 7.54, 15.82], [0.91, 0.0, 16.39], [0.91, 4.26, 16.42], [2.74, 2.2, 16.89], [0.91, 6.91, 17.83], [2.74, 9.21, 18.05], [0.91, 3.17, 18.99], [2.73, 1.13, 19.47], [2.74, 5.38, 19.5], [0.91, 8.64, 20.05], [0.91, 6.08, 21.61], [0.91, 3.2, 21.99], [2.74, 7.7, 23.11], [2.74, 4.77, 23.4], [0.91, 6.37, 34.4], [2.73, 4.58, 32.15], [0.91, 6.37, 29.9], [2.74, 4.49, 27.6], [0.92, 6.44, 25.47], [0.91, 2.79, 34.4], [2.73, 0.99, 32.15], [0.91, 2.78, 29.9], [2.71, 0.98, 27.53], [0.9, 2.71, 25.16], [0.91, 9.95, 34.4], [2.73, 8.16, 32.15], [0.91, 9.95, 29.9], [2.74, 8.28, 27.64], [0.9, 9.91, 25.01]], "relaxed_positions_A": [[2.74, 1.99, 6.56], [0.91, 5.29, 6.88], [0.91, 9.3, 7.06], [2.74, 7.31, 7.8], [0.91, 1.36, 8.53], [2.74, 3.82, 8.64], [0.91, 8.43, 9.76], [2.73, 6.37, 10.36], [2.74, 10.64, 10.2], [0.91, 3.15, 10.64], [0.91, 0.67, 12.34], [0.91, 8.65, 12.68], [2.74, 2.1, 13.89], [2.74, 10.09, 14.23], [2.74, 7.54, 15.82], [0.91, 0.0, 16.39], [0.91, 4.26, 16.42], [2.74, 2.2, 16.89], [0.91, 6.91, 17.83], [2.74, 9.21, 18.05], [0.91, 3.15, 18.98], [2.74, 1.11, 19.47], [2.74, 5.37, 19.51], [0.91, 8.61, 20.05], [0.91, 6.07, 21.63], [0.91, 3.22, 22.02], [2.74, 7.67, 23.14], [2.74, 4.76, 23.45], [0.91, 6.35, 34.72], [2.73, 4.55, 32.48], [0.91, 6.34, 30.23], [2.73, 4.5, 27.75], [0.91, 6.39, 25.53], [0.91, 2.76, 34.72], [2.73, 0.97, 32.48], [0.91, 2.76, 30.23], [2.72, 0.97, 27.76], [0.91, 2.69, 25.23], [0.91, 9.93, 34.72], [2.73, 8.14, 32.48], [0.91, 9.92, 30.23], [2.74, 8.13, 27.87], [0.91, 9.81, 25.34]], "largest_force_eV_per_A": 0.049}, "run_times": ["structure search with the learned potential PET-MAD and D3 (43 atoms): 85 s on 16 vCPUs (AMD EPYC).", "r²SCAN+rVV10 relaxation of a slab in our DFT code (43 atoms): 501 s on 16 vCPUs (AMD EPYC).", "r²SCAN+rVV10 single point of a slab in our DFT code, 2 runs (15 to 43 atoms): 31 to 284 s each on 16 vCPUs (AMD EPYC).", "r²SCAN+rVV10 relaxation of a slab in our DFT code, 3 runs (28 to 43 atoms): 42 to 224 s each on 16 vCPUs (AMD EPYC, Intel Xeon).", "r²SCAN+rVV10 single point of a slab in our DFT code, 3 runs (28 to 43 atoms): 38 to 120 s each on 16 vCPUs (AMD EPYC).", "r²SCAN+rVV10 relaxation of a slab in our DFT code (15 atoms): 85 s on 16 vCPUs (AMD EPYC)."]}